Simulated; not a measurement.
{"formula": "Zn2SeS", "space_group": "P-4m2", "property": "point defect", "of": {"defect": "F on Se's site"}, "method": {"name": "r²SCAN supercell at one k-point, searched from several starting structures in PBEsol, corrected for its size, and set against HSE06's band edges", "program": "VASP 6.6.1, with our DFT code for the band edges and the permittivity, and pydefect 0.10.1 for the correction", "known_error": "Twenty donors' levels were 0.15 eV from measured ones on average, but the seven deeper than 0.1 eV were 0.4 off and the worst 1.4; formation energies were 0.5 eV off for Schottky and Frenkel pairs, nearly all in halides, and a like calculation of neutral oxygen vacancies was 0.8 eV off."}, "notes": ["Charges from +1 to −1 were calculated, in a supercell of 48 atoms whose images lie 10.3 Å apart. There, at one mean-value k-point, away from Γ, VASP relaxed ten defect structures with PBEsol, and then, with r²SCAN, the best at each charge that the defect held. A relaxation stops, often at its first step in the second functional, once it is predicted to gain under 4 meV more in the first or 8 meV in the second, and that gain is counted. One that runs out of steps may have up to 50 meV left. The size correction (after Kumagai and Oba) uses a static permittivity of 9.0.", "The remaining notes are on the crystal's structure and ground state.", "The gap in r²SCAN is typically 20 to 30% too narrow, by our tests."], "caution": "Some of these results are doubtful; see the notes after them.", "structure": {"cell": {"a": 3.909, "c": 5.527}, "sites": [["Zn", "2g", 0, 0.5, 0.2629], ["Se", "1a", 0, 0, 0], ["S", "1c", 0.5, 0.5, 0.5]], "relaxed_in": "r²SCAN", "starting_structure": "a calculated one from the Materials Project"}, "values": {"host_band_gap_eV": 2.76, "stable_charges": [1, -1], "transition_levels": [{"charges": "+1/-1", "above_valence_band_eV": 2.0, "below_conduction_band_eV": 0.75}], "formation_energy_with_fermi_level_at_valence_band_top_eV": {"+1": -0.46, "-1": 3.55}, "formation_energy_with_fermi_level_in_mid_gap_eV": 0.92, "growth_for_these_energies": {"favours_the_defect": "most", "chemical_potentials_from_elements_at_0_K_eV": {"F": -3.89, "Se": -1.7}, "in_equilibrium_with": ["the phases into which the crystal would decompose, in its place", "elemental Zn", "solid ZnSe from the Materials Project", "solid ZnF₂ from the Materials Project"]}}, "ground_state": {"method": "r²SCAN", "program": "our DFT code", "energy_above_hull_meV_per_atom": 10, "magnetic_order": "none"}, "notes_on_the_results": {"notes": ["Aligned by the mean electrostatic potential, HSE06's valence-band top lies 0.38 eV below r²SCAN's, and its conduction-band bottom 0.21 eV above r²SCAN's, whose gap is 2.17 eV with the supercell's settings. Unless it is said below, a deep level stays put while those edges move, so its depth changes by that edge's shift.", "The level (+1/−1) takes more than one electron at once (negative U), and there the charge 0 lies 0.22 eV higher with its electron self-trapped (and its self-interaction taken out).", "At a charge of +1, it has 2 Zn at 2.00 Å, where Se had 4 Zn at 2.44 Å (of which 2 Zn are now 3.25 to 3.33 Å away), and lies 0.7 Å off the site. At a charge of −1, it has 2 Zn at 1.97 Å, where Se had 4 Zn at 2.44 Å (of which 2 Zn are now 2.95 Å away), and lies 1.2 Å off the site, and 2 Zn atoms have moved 0.7 Å towards the defect's site.", "These energies put the crystal 10 meV per atom above its competing phases of other formulas, which is within the functional's error, so it is taken as level with them, which narrows the chemical potentials' range or fixes them.", "The following capture's numbers are only for information, and aren't settled, since one of its two states is never stable. At a charge of 0 the defect can capture a hole from the valence-band top, which frees 2.23 eV. The atoms then move, by 8.8 amu^½ Å in mass-weighted distance, and give 1.34 eV to phonons, so the emission peaks at 0.89 eV. Of that relaxation, 0.14 eV is the correction for the cell's size, mostly for the ions' polarisation beyond it. The motion and its forces are only those within the cell. By the forces that set off that motion, the phonons' mean energy is 19 meV, and so the Huang–Rhys factor is 71. That makes the band 0.37 eV wide at half its height in the cold, and 0.63 eV at 300 K. The two states' parabolas cross 0.15 eV up, which is the classical barrier to capture without light. Any error in HSE06's gap passes into these energies. This capture is at the level (+1/0), 2.23 eV above the valence-band top and 0.53 eV below the conduction-band bottom. That isn't among the levels above, since the state at a charge of 0 misses being stable by 0.22 eV where it comes nearest. In that state the electron traps itself. It is shared by two Zn, which close from 4.56 to 3.21 Å and hold 22% of its orbital each.", "With the Fermi level at the valence-band top, the formation energy is 1.77 eV at a charge of 0. By these runs that charge is never stable.", "F₂ is taken as no richer than at 1000 K and 1 bar, and all else is at 0 K. With the Fermi level less than 0.46 eV above the valence-band top its energy is below zero, so it would form until it had pushed the Fermi level back.", "Only the nearest neighbours are listed, so longer bonds may be left out. HSE06 often makes so wide a gap too narrow, by a few tenths of an eV or, in the widest, by over 2 eV, so levels may lie further from one edge or both than is given, and one just inside the true gap may be missed. The edges' error also passes into the formation energies of charged states, and of those with a shallow or localised carrier."]}, "run_times": {"this_property": ["Our DFT code, r²SCAN single point (4 atoms, 96 k-points): 10 s on 4 vCPUs (AMD EPYC 7R43).", "Our DFT code, HSE06 single point (4 atoms, 108 k-points): 9 s on 16 vCPUs (Intel Xeon).", "Our DFT code, r²SCAN single point with band energies (4 atoms, 216 k-points, bands at 4 k-points): 4 s on 4 vCPUs (AMD EPYC 9R45).", "Our DFT code, r²SCAN DFPT Γ-point phonons, permittivity and Born charges with their ground state (4 atoms, 245 k-points, further k-points of its own for the field's response): 20 s on 4 vCPUs (AMD EPYC 9R45).", "pydefect, finite-size charge corrections, 12 runs: 2 to 3 s each on 4 vCPUs, summing to 28 s.", "Its runs, timed or not, include those on the perfect crystal, and any on an element, but not those behind its hull of competing phases."]}}